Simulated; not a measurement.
{"material": "amorphous Nb₃₅La₃₄Zr₃₁ oxide", "nominal_atomic_percent": {"La": 11.31, "Nb": 11.65, "O": 66.72, "Zr": 10.32}, "how_its_cells_were_made": "The learned potential PET-MAD-S 1.6 cooled 6 melts of about 99 atoms (starting temperature 3800 to 4400 K) at 83 to 98 K/ps, with its pressure corrected to DFT's, to 45% of their starting temperature, and then to 300 K in a few ps. VASP, in r²SCAN+rVV10 without spin, then relaxed each glass's atoms and volume at 0 K. Springs kept the hot anions from pairing. So fast a quench leaves more disorder than a real glass has, and the composition may really crystallise or unmix.", "cell": "Number 5 of 6. One cell's values scatter about the glass's.", "atoms_in_the_cell": {"La": 10, "Nb": 12, "O": 65, "Zr": 10}, "structure": {"method": "A learned potential's quench, last relaxed in r²SCAN+rVV10 by our DFT code.", "cubic_cell_side_angstrom": 11.071, "positions_angstrom": {"La": [[5.03, 6.9, 2.52], [7.45, 4.21, 9.24], [10.68, 10.29, 4.28], [3.66, 9.69, 10.19], [4.23, 2.17, 9.1], [4.64, 8.59, 6.48], [2.59, 4.85, 6.11], [6.18, 11.05, 3.15], [1.1, 7.2, 0.85], [0.91, 7.97, 7.87]], "Nb": [[6.33, 7.45, 10.14], [8.41, 3.07, 3.06], [2.03, 7.64, 4.13], [10.77, 4.65, 8.47], [3.36, 5.94, 9.26], [3.31, 4.01, 1.27], [0.11, 10.87, 11.02], [4.24, 1.98, 5.22], [8.41, 7.07, 7.21], [7.24, 0.27, 10.31], [7.52, 7.93, 4.32], [7.0, 0.94, 6.74]], "O": [[2.9, 5.49, 0.22], [9.44, 8.56, 7.86], [3.22, 6.72, 7.54], [7.65, 11.01, 8.31], [3.27, 1.52, 6.75], [0.29, 1.61, 11.0], [6.55, 6.25, 4.37], [4.3, 2.88, 0.26], [10.4, 2.68, 2.72], [7.64, 7.48, 2.28], [8.59, 3.32, 5.05], [9.88, 4.14, 10.06], [1.64, 3.22, 1.73], [3.67, 6.95, 4.79], [7.12, 8.2, 6.28], [6.74, 3.86, 3.22], [5.44, 0.14, 9.81], [2.76, 9.61, 7.55], [4.79, 3.9, 5.82], [4.4, 10.52, 1.57], [1.11, 6.82, 5.71], [2.46, 7.68, 9.91], [0.75, 3.57, 7.39], [1.03, 5.75, 9.19], [7.14, 5.86, 0.16], [7.29, 10.8, 1.08], [0.56, 1.34, 5.33], [0.22, 4.03, 4.93], [2.84, 8.14, 2.36], [7.41, 5.37, 6.8], [3.12, 4.23, 8.52], [1.71, 9.98, 0.67], [8.37, 9.54, 3.52], [10.87, 1.18, 7.9], [2.18, 9.52, 4.48], [5.35, 8.32, 8.78], [9.2, 3.51, 7.71], [8.12, 1.3, 3.06], [5.67, 10.83, 6.32], [4.27, 4.73, 2.61], [3.95, 0.63, 3.96], [9.77, 7.62, 0.64], [7.31, 2.05, 10.34], [0.08, 8.05, 3.54], [9.3, 10.86, 10.21], [2.56, 0.68, 9.22], [10.87, 5.31, 1.07], [0.41, 9.99, 9.3], [0.17, 9.99, 6.63], [5.2, 5.68, 9.46], [1.39, 5.97, 3.23], [7.83, 6.66, 8.93], [1.24, 0.56, 2.89], [8.86, 0.7, 6.17], [6.35, 2.38, 7.71], [5.8, 8.82, 4.04], [2.9, 3.06, 4.38], [8.68, 3.73, 1.19], [9.15, 7.22, 5.2], [6.19, 1.91, 5.05], [5.02, 7.82, 0.36], [7.49, 8.85, 10.61], [9.17, 5.33, 3.22], [10.15, 6.05, 7.34], [10.27, 10.26, 1.53]], "Zr": [[10.21, 2.54, 6.3], [10.69, 5.95, 4.35], [8.59, 9.14, 1.32], [10.69, 3.37, 0.8], [9.71, 10.6, 8.08], [2.75, 10.31, 2.54], [1.66, 0.27, 7.45], [6.67, 4.35, 5.23], [8.81, 5.9, 1.29], [1.1, 2.42, 3.66]]}}, "density": {"method": "The volume that VASP's r²SCAN+rVV10 gave after the learned potential's quench.", "known_error": "It was 4% from the measured density (root mean square) in 45 oxide glasses and dense films.", "g_per_cm3": 5.45}, "thermal_conductivity": {"method": "Calculated by the harmonic theory of Allen and Feldman, in r²SCAN+rVV10 without spin, by our plane-wave PAW DFT code. That relaxed the cell's atoms again at its volume, to 0.003 eV/Å, and found its force constants by perturbation theory, at 500 eV and Γ. They were interpolated to 4×4×4 wavevectors, with the long-ranged forces of the Born charges. A mode's diffusivity sums its couplings to the others by the heat flux, and we gave that sum's delta function a Gaussian's standard deviation of 1.1 meV, which is four spacings of the lower half of the modes. The modes have Bose–Einstein statistics, and the structure is frozen at every temperature. Anharmonicity, the long free paths of sound waves, any electrons' heat and a film's interfaces are left out.", "known_error": "It usually reads low, and it failed its check on films. For about 55 bulk oxide glasses at room temperature, it gave a median 0.8 of the measured value, and 0.65 to 1.1 for eight in ten. About a quarter of those were measured as diffusivities, which we multiplied by our own heat capacities. For 19 oxide and nitride films the median was 0.8 too, but that range was 0.5 to 1.6, and it predicted the changes between one laboratory's films no better than assuming none. In–Zn and In–Ga–Zn oxides read 0.45 to 0.75, and no oxide of Hf or Zr could be checked. Other temperatures are nearly unchecked, and the cold values can be much lower still, as Si₃N₄'s was at 100 K.", "at_300_k_w_per_m_k": 0.787, "along_x_y_and_z_at_300_k_w_per_m_k": [0.801, 0.763, 0.796], "by_temperature_w_per_m_k": {"100 K": 0.405, "150 K": 0.553, "200 K": 0.659, "250 K": 0.733, "300 K": 0.787, "400 K": 0.853, "500 K": 0.89, "600 K": 0.913}}, "dielectric_response": {"method": "Perturbation theory in r²SCAN+rVV10 by our DFT code, on a shifted 2×2×2 mesh, with the ions' part from the harmonic modes at Γ. One soft mode can dominate that part in a cell.", "known_error": "These weren't themselves checked against measurements. In 356 oxide cells both constants were a median 2% above those of a method in VASP, whose static constant erred by about 25% against measured oxides. That one was 1.6 to 1.8 times too high for five of nine films with much La or Zr, and only 0.4 to 0.6 of the four highest measured constants, those of Nb₂O₅, SrTa₂O₆, LaLuO₃ and a bismuth borate.", "electronic_dielectric_constant": 4.49, "static_dielectric_constant": 23.6, "mean_born_charges_e": {"La": 4.42, "Nb": 5.68, "O": -2.52, "Zr": 5.17}}, "run_times": ["r²SCAN+rVV10 relaxation, perturbation theory with a field and Allen–Feldman sums in our DFT code (97 atoms): 603 s on 16 vCPUs (AMD EPYC)."]}